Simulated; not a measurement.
{"formula": "La4CoO8", "space_group": "C2/c", "property": "band gap and magnetic moments under pressure", "method": {"name": "r²SCAN+U (U = 2.3 eV on Co), from cells of slightly less and more volume with the shape and atoms relaxed, at 0 K", "program": "dft", "known_error": "In our tests of r²SCAN on nine mostly stiff crystals without moments, the gap's dE/d ln V was on average 1.0 eV from the measured one and its dE/dP 7 meV per GPa, though a soft crystal's error per GPa can be many times that, and those tests say nothing of a magnet's slopes."}, "notes": ["The remaining notes are on the crystal's structure and ground state.", "In our tests on oxides, the gap in r²SCAN with a U missed measured ones by 0.5 eV on average, and was about as often too wide as too narrow.", "r²SCAN+U can choose the wrong magnetic order, or give one to a crystal that really has none."], "caution": "The crystal's structure or ground state is in some doubt; see the notes after the results.", "structure": {"cell": {"a": 7.537, "b": 7.539, "c": 13.313, "beta": 106.32}, "sites": [["La", "8f", 0.1869, 0.1243, 0.1159], ["La", "8f", 0.1939, 0.3868, 0.617], ["Co", "4e", 0, 0.3729, 0.25], ["O", "4e", 0, 0.1311, 0.25], ["O", "4e", 0, 0.6143, 0.25], ["O", "8f", 0.0727, 0.3713, 0.4094], ["O", "8f", 0.1209, 0.102, 0.9386], ["O", "8f", 0.2437, 0.3719, 0.2541]], "relaxed_in": "r²SCAN+U (U = 2.3 eV on Co)", "starting_structure": "a calculated one from the Alexandria database"}, "values": {"gap_slope_with_pressure_meV_per_GPa": -23.8, "gap_slope_with_log_volume_eV": 2.69, "least_direct_gap_slope_with_log_volume_eV": 2.75, "log_moment_slope_with_log_volume": 0.77, "hydrostatic_bulk_modulus_GPa": 113}, "ground_state": {"method": "r²SCAN+U", "program": "dft", "energy_above_hull_meV_per_atom": 63, "band_gap_eV": 1.47, "magnetic_order": "ferromagnetic", "kind_of_order_is_decided_in_this_method": false}, "notes_on_the_results": {"notes": ["With 2% less and more volume (steps of 0.02 in ln V), and the shape and atoms relaxed, in the same magnetic order, the pressure changes by +2.39 and −2.14 GPa, which is a bulk modulus of 113 GPa. Each 1% of volume changes a by 0.39%, b by 0.38% and c by 0.23%, and the angles too.", "The r²SCAN+U gap changes by −54 meV when squeezed and by +54 meV when stretched, so dE/d ln V is 2.69 eV and dE/dP is −23.8 meV per GPa.", "The least direct gap changes by −54 meV when squeezed and by +55 meV when stretched, so its dE/d ln V is 2.75 eV and its dE/dP is −24.3 meV per GPa.", "The integral of the spin density's size, which is 0.11 μB per atom, changes by −1.51% when squeezed and by +1.55% when stretched, so d ln m/d ln V is 0.77. The net moment doesn't change.", "The remaining notes are on the crystal's structure and ground state.", "The crystal's relaxation began in space group I4_1/amd with 26 atoms in the primitive cell, and didn't keep that symmetry.", "The magnetic order is undecided, since the lowest states are too close to rank with confidence.", "The gap depends on the order: in r²SCAN+U and on the same k-points, another state, with opposed spins and no net moment, has a gap that is 0.14 eV wider."]}, "run_times": {"this_property": ["r²SCAN+U relaxation in a fixed cell, 7 runs (52 atoms, 60 k-points, spin-polarised): from 1.9 min (3 steps) to 3.6 min (5 steps) on 16 vCPUs (AMD EPYC), summing to 20 min.", "r²SCAN+U single point, 3 runs (26 atoms, 120 k-points, spin-polarised): 26 to 35 s each on 16 vCPUs (AMD EPYC), summing to 96 s.", "r²SCAN+U single point with band energies, 3 runs (26 atoms, 120 k-points, bands at 40 k-points, spin-polarised): 39 to 47 s each on 16 vCPUs (AMD EPYC), summing to 2.2 min.", "Together these used 6.3 vCPU-hours."]}}